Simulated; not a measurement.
{"formula": "SrCoRuP2", "space_group": "I-4m2", "property": "orbital make-up of the electronic states", "method": {"name": "r²SCAN, with Löwdin's projections of the states", "program": "our DFT code", "known_error": "In our tests on 61 crystals, our DFT code and VASP agreed within 0.05 eV on a centre and 1 point on a share nine times in ten, but another choice of orbitals often changes a share by 10 to 60% of itself, and typically moves a centre by 0.1 eV, or by 0.3 for an early metal's d and 0.7 for a metal's p."}, "notes": ["Our DFT code projects the states on free atoms' orbitals, made orthogonal by Löwdin's method, and our own script averages over energy, so counts and shares are approximate.", "A shell's centre is the mean energy of the middle 80% of its filled states, over all its element's atoms, and its marks are the means around their 10% and 90% points. Its count includes its share of the bonds, so a formally empty shell has one too.", "Energies are from the Fermi level, and states are counted down to −12 eV, or −17 for P 3p. A shell may have gaps between its marks, so its centre is a mean and needn't be a level. Weight in a distant band can pull a mark far out, and the centre too.", "Densities of states are of both spins, and are converged to about 5%, except beside narrow peaks and in dips. Those at the Fermi level are averaged over about 0.1 eV, so beside a steep edge they take in its tail.", "The rest of the states lies in shells that aren't named, such as most elements' outer s, or in no orbital, as between the atoms. Most metals' empty p shells aren't projected on, so their neighbours' counts and shares take in part of that weight.", "The empty d shell of Sr is projected on for the shares, and not for the counts.", "The d shell of Sr is wide enough to take in part of the neighbours' states, so its weight at the Fermi level can be too high.", "The remaining notes are on the crystal's structure and ground state.", "r²SCAN puts the magnetic metals Cr, Fe and Co too low in energy beside many of their compounds, so one that has been made can seem unstable, most of all where that element is among its competing phases."], "structure": {"cell": {"a": 3.842, "c": 11.838}, "sites": [["Sr", "2a", 0, 0, 0], ["Co", "2c", 0, 0.5, 0.25], ["Ru", "2d", 0, 0.5, 0.75], ["P", "4e", 0, 0, 0.3508]], "relaxed_in": "r²SCAN", "starting_structure": "a calculated one from the Alexandria database"}, "values": {"filled_shells": {"Co 3d": {"electrons_per_atom": 8.0, "centre_eV": -2.13, "lower_mark_eV": -4.5, "upper_mark_eV": -1.0}, "Ru 4d": {"electrons_per_atom": 7.5, "centre_eV": -3.57, "lower_mark_eV": -6.5, "upper_mark_eV": -1.2}, "P 3p": {"electrons_per_atom": 3.8, "centre_eV": -4.56, "lower_mark_eV": -6.2, "upper_mark_eV": -1.7}}, "states_at_the_fermi_level_per_eV_per_atom": 0.33, "mean_states_per_eV_per_atom_in_ranges_from_the_fermi_level": {"−1.5 to 0 eV": 0.66, "−0.3 to 0 eV": 0.3, "0 to 0.3 eV": 0.37, "0 to 1.5 eV": 0.63}, "shares_at_the_fermi_level_percent": {"P 3p": 24, "Co 3d": 24, "Sr 4d": 20, "Ru 4d": 19, "the rest": 14}, "states_at_the_fermi_level_per_eV_per_atom_of_its_element": {"Sr 4d": 0.33, "Co 3d": 0.39, "Ru 4d": 0.33, "P 3p": 0.2}}, "ground_state": {"method": "r²SCAN", "program": "our DFT code", "energy_above_hull_meV_per_atom": 12, "magnetic_order": "none"}, "notes_on_the_results": {"notes": ["Within 1.5 eV of the Fermi level the density of states, per eV and atom and averaged over about 0.1 eV, is highest (1.73) at −1.35 eV. It stays above half of that from −2.12 to −1.12 eV, which reaches beyond those 1.5 eV. Within 1.5 eV of the Fermi level it is lowest (0.29) at −0.25 eV."]}, "run_times": {"this_property": ["Our DFT code, r²SCAN single point with density of states, 2 runs (5 atoms, 10×10×10 k-mesh, 18×18×18 k-mesh for the density of states): 18 to 25 s each on 16 vCPUs (AMD EPYC).", "Of these, the runs added for the analysis of the shells (methods run: r²SCAN) used 6.7 vCPU-minutes.", "Of these, the runs added for the analysis of the Fermi level (methods run: r²SCAN) used 4.8 vCPU-minutes.", "A calculation may also rest on runs that weren't added for it."]}}